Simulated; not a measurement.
{"formula": "Li4IBr2Cl", "space_group": "Pmn2_1", "property": "refractive index and optical absorption", "method": {"name": "r²SCAN+rVV10 by independent particles, moved to HSE06's gap, without excitons, local fields, phonons or spin–orbit coupling", "program": "dft", "known_error": "In our tests on 54 crystals with direct gaps over 1.2 eV, it missed the refractive index measured below the gap by 3% on average, while Abbe numbers were about a quarter too high, and absorption near the edge was often only half the measured."}, "notes": ["The onsets rest on HSE06's gap, which is too narrow in such halides, and leave out excitons, which lower a real edge and so take back part of that error. In our tests on five, that gap lay from 1.5 eV under the measured edge of absorption to 0.3 above it.", "The remaining notes are on the crystal's structure and ground state.", "The gap of a halide in r²SCAN+rVV10 is typically 25 to 35% too narrow, by our tests.", "With spin–orbit coupling a gap in r²SCAN+rVV10 is usually too narrow, so it needn't be nearer the real one than the gap without."], "caution": "Some of these results are doubtful; see the notes after them.", "values": {"refractive_index_at_long_wavelengths": 1.7, "electronic_permittivity": 2.91, "refractive_index_at_589_nm": 1.73, "refractive_index_at_589_nm_by_polarisation": {"along a": 1.73, "along b": 1.73, "along c": 1.74}, "birefringence_at_long_wavelengths": 0.009, "birefringence_at_589_nm": 0.01, "abbe_number": 37, "onset_of_direct_absorption_at_1_per_μm_eV": 5.98, "onset_above_band_gap_eV": 0.04, "onset_of_direct_absorption_at_10_per_μm_eV": 6.63, "direct_absorption_at_589_nm_per_μm": 0, "efficiency_of_an_ideal_solar_cell_0.5_μm_thick_by_direct_absorption_percent": 0.0}, "structure": {"cell": {"a": 8.284, "b": 7.237, "c": 6.678}, "sites": [["Li", "2a", 0, 0.1442, 0], ["Li", "2a", 0, 0.8005, 0.4355], ["Li", "4b", 0.2276, 0.6653, 0.9578], ["I", "2a", 0, 0.1535, 0.5836], ["Br", "4b", 0.2477, 0.338, 0.0819], ["Cl", "2a", 0, 0.8231, 0.0827]], "relaxed_in": "r²SCAN+rVV10", "starting_structure": "a calculated one from the Alexandria database"}, "ground_state": {"method": "r²SCAN+rVV10", "program": "dft", "energy_above_hull_meV_per_atom": 18, "magnetic_order": "none"}, "notes_on_the_results": {"notes": ["Every transition is moved up by 0.55 eV, which makes the least direct gap 5.94 eV, as in HSE06. That is also its band gap, to within 0.02 eV.", "The transition across r²SCAN+rVV10's least direct gap, at Γ, is allowed: its Kane energy 2|p|²/m is 2.72 eV, as a mean over polarisations (0.00 along a, 8.2 along b and 0.00 along c). Another strong transition lies only 0.06 eV higher, and isn't counted.", "The polarisations' onsets lie close together: their spread, from where one reaches 1 per μm to where all do, is 0.08 eV.", "Up to 13 eV, the mean ε₂, smoothed by 0.1 eV, has peaks of 4.6 at 8.2 eV, 5.5 at 9.1 eV and 5.3 at 10.4 eV.", "Spin–orbit coupling, which is left out, narrows the least direct gap by 0.25 eV, and may move the onsets by as much."]}, "run_times": {"this_property": ["HSE06 single point with band energies (16 atoms, 3×3×3 k-mesh, bands at 9 k-points): 27 s on 16 vCPUs (Intel Xeon).", "r²SCAN+rVV10 single point with independent-particle optics (16 atoms, 48 k-points, 24-point k-mesh for the optics, 123 bands, k·p interpolation between the k-points): 1.8 min on 4 vCPUs (Intel Xeon).", "r²SCAN+rVV10 single point with independent-particle optics (16 atoms, 48 k-points, 1 k-point for the optics, 42 empty bands): 65 s on 4 vCPUs (Intel Xeon).", "Together these used 19 vCPU-minutes."]}}